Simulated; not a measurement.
{"formula": "Ag2PF6", "space_group": "C2/c", "property": "plasma frequency and Fermi velocity", "method": {"name": "r²SCAN", "program": "The DFT code and BoltzTraP2 26.3.1", "known_error": "In our tests on 28 metals, its plasma frequencies missed the measured ones by 13% in the median and were mostly too high, most of all in the magnets Fe and FeSn, at 1.7 and 2.6 times the measured."}, "notes": ["The remaining notes are on the crystal's structure and ground state.", "r²SCAN puts Cu's and Ag's filled d levels too high, so such a compound's gap is typically 1 to 2 eV too narrow, and can close."], "caution": "Some of these results are doubtful; see the notes after them.", "values": {"plasma_frequency_eV": null, "rms_fermi_velocity_1e5_m_per_s": null, "resistivity_times_mean_free_path_1e-16_ohm_m2": null}, "structure": {"cell": {"a": 8.18, "b": 13.749, "c": 4.376, "beta": 99.16}, "sites": [["Ag", "8f", 0.1183, 0.0686, 0.0396], ["P", "4e", 0, 0.6678, 0.25], ["F", "8f", 0.079, 0.2484, 0.9879], ["F", "8f", 0.0839, 0.4148, 0.9888], ["F", "8f", 0.1648, 0.334, 0.5901]], "relaxed_in": "r²SCAN", "starting_structure": "a calculated one from the Alexandria database"}, "ground_state": {"method": "r²SCAN", "program": "dft", "energy_above_hull_meV_per_atom": 38, "magnetic_order": "none"}, "notes_on_the_results": {"notes": ["The sums over the Fermi surface are at 300 K, without spin–orbit coupling. The plasma frequency is Drude's, unscreened. All electrons are taken to have one mean free path λ, which isn't calculated. Correlations that make electrons heavier are left out. The figures below failed a check, so they are only a guide, and aren't given as values.", "The plasma frequency is 2.80 eV along c, 0.30 along b and 0.26 normal to the bc plane, with a root mean square of 1.63. The root-mean-square velocity is 7.24 × 10⁵ m/s. On their own k-mesh, these sums have 0.026 states per eV and atom at the Fermi level.", "The resistivity times λ is 51.2 × 10⁻¹⁶ Ω m² along c, 2500 along b and 3500 normal to the bc plane, with a harmonic mean of 148. A product of over 999 isn't given as a value, since it is only rough, and the k-mesh's noise can make it far too low.", "With under 0.02 states per eV and atom at the Fermi level the sums are unsure, since the k-meshes may miss or misjudge such small pockets of carriers.", "These figures aren't settled: between the two densest k-meshes that were used, the lowest, the middle and the highest plasma frequency differ by 0.04, 0.04 and 0.28 eV, and their root mean square by 9%.", "These figures fail our check of the slopes at some points, where the interpolated ones are about 23% too shallow."]}, "run_times": {"this_property": ["r²SCAN single point with band energies, 32 runs (18 atoms, 112 k-points): from 15 s (bands at 320 k-points) to 45 s (bands at 966 k-points) on 16 vCPUs (AMD EPYC), summing to 18 min.", "BoltzTraP2, band interpolation and Boltzmann transport, 4 runs (18 atoms, 2 bands): from 3 s (110 irreducible k-points) to 15 s (1,798 irreducible k-points) on 4 vCPUs (AMD EPYC), summing to 25 s.", "BoltzTraP2, band interpolation and Boltzmann transport, 2 runs (18 atoms, 2 bands): 61 s (5,306 irreducible k-points) and 12 min (15,458 irreducible k-points) on 32 vCPUs.", "Together these used 12 vCPU-hours."]}}